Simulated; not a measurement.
{"formula": "K2PtBr6", "space_group": "C2/m", "property": "refractive index and optical absorption", "method": {"name": "r²SCAN+rVV10 by independent particles, moved to HSE06's gap, without excitons, local fields, phonons or spin–orbit coupling", "program": "dft", "known_error": "In our tests on 54 crystals with direct gaps over 1.2 eV, it missed the refractive index measured below the gap by 3% on average, while Abbe numbers were about a quarter too high, and absorption near the edge was often only half the measured."}, "notes": ["If p, d or f levels of Pt form a band edge, spin–orbit coupling mixes them, which can brighten a weak or forbidden transition, though not one that parity forbids.", "The onsets share the error of HSE06's gap. In our tests on nine compounds of Pd, Pt or Ir without moments, none an oxide, fluoride or chloride, HSE06 missed the measured gap by 0.3 eV on average, either way.", "Coordinates of k are in the reciprocal axes of the conventional cell.", "The remaining notes are on the crystal's structure and ground state.", "In our tests on compounds of Rh, Ir, Pd, Pt or Au with oxygen or a halogen, the gap in r²SCAN+rVV10 was typically 30 to 50% narrower than HSE06's, which may itself be too wide."], "structure": {"cell": {"a": 12.329, "b": 7.224, "c": 7.405, "beta": 126.14}, "sites": [["K", "4i", 0.2489, 0, 0.7436], ["Pt", "2a", 0, 0, 0], ["Br", "4i", 0.2463, 0, 0.2928], ["Br", "8j", 0.0265, 0.2416, 0.7904]], "relaxed_in": "r²SCAN+rVV10", "starting_structure": "a calculated one from the Open Quantum Materials Database"}, "values": {"refractive_index_at_long_wavelengths": 2.14, "electronic_permittivity": 4.59, "refractive_index_at_589_nm": 2.35, "refractive_index_at_589_nm_by_polarisation": {"nearly perpendicular to the ab plane": 2.34, "along b": 2.36, "at 8° from a": 2.37}, "birefringence_at_long_wavelengths": 0.012, "birefringence_at_589_nm": 0.024, "abbe_number": null, "onset_of_direct_absorption_at_1_per_μm_eV": 2.52, "onset_above_band_gap_eV": 0.33, "onset_of_direct_absorption_at_10_per_μm_eV": 2.85, "direct_absorption_at_589_nm_per_μm": 0, "efficiency_of_an_ideal_solar_cell_0.5_μm_thick_by_direct_absorption_percent": 10.8}, "ground_state": {"method": "r²SCAN+rVV10", "program": "dft", "energy_above_hull_meV_per_atom": 0, "magnetic_order": "none"}, "notes_on_the_results": {"notes": ["Every transition is moved up by 0.77 eV, which makes the least direct gap 2.27 eV, as in HSE06. The band gap in HSE06 is 2.20 eV, and without phonons nothing is absorbed between the two.", "The transition across r²SCAN+rVV10's least direct gap, at the zone-boundary point k = (1, 0, 0), is forbidden or nearly so: its Kane energy 2|p|²/m is under 0.01 eV. The first transition at that point whose mean Kane energy is 1 eV or more lies 1.63 eV higher.", "The polarisations' onsets lie close together: their spread, from where one reaches 1 per μm to where all do, is 0.02 eV.", "Up to 9 eV, the mean ε₂, smoothed by 0.1 eV, has peaks of 6.3 at 3.4 eV and 4.2 at 5.2 eV.", "The mean index rises by 0.3089 from 656 to 486 nm, for an Abbe number of 4.4, which doesn't count, since the crystal absorbs at or near those wavelengths.", "Sunlight (AM1.5G) offers 10.7 mA/cm² above the band gap of 2.20 eV, of which a film 500 nm thick on a mirror, with no reflection at its front, absorbs 6.2 by direct transitions. With only the radiative loss of a perfect absorber with that gap, a film's efficiency would be 10.8%."]}, "run_times": {"this_property": ["HSE06 single point with band energies (9 atoms, 60 k-points, bands at 5 k-points): 30 s on 16 vCPUs (Intel Xeon).", "r²SCAN+rVV10 single point with independent-particle optics (9 atoms, 4×4×4 k-mesh, 92 bands, k·p interpolation between the k-points): 36 s on 4 vCPUs (Intel Xeon).", "r²SCAN+rVV10 single point with independent-particle optics (9 atoms, 4×4×4 k-mesh, 1 k-point for the optics, 20 empty bands): 19 s on 4 vCPUs (Intel Xeon).", "Together these used 12 vCPU-minutes."]}}